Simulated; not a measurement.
{"property": "structure and energy of a dislocation's core", "host": "W", "host_structure": "bcc", "dislocation": "1/2⟨111⟩ screw dislocation", "burgers_vector": "1/2⟨111⟩, 2.73 Å long", "line": "⟨111⟩", "series": "The 1/2⟨111⟩ screw dislocation by host and by form, and the dislocations of W.", "cell": "A periodic cell of 231 atoms, 2.7 Å long along the line, has two straight dislocations of opposite sign. Each lies 24 Å from the nearest other, and the cell was strained to cancel its mean normal stresses across the line, which leaves shear stresses of up to 0.3 GPa.", "method": "Plane-wave PAW DFT, at 0 K, with no vibrations or spin–orbit coupling. Every run has a cutoff of 330 eV (the middle of its fade, and below the program's default for many elements), with the DFT code's larger frozen core for W, and Gaussian smearing of 0.25 eV. PBEsol relaxed the structures, at its own lattice. The values in r²SCAN and RPBE are single points on those, scaled to each one's own volume. Each supercell's energy follows the DFT code's search for lower electronic states, magnetic ones included. Forces are under 0.005 eV/Å on a 1×1×6 k-mesh that is shifted by a quarter step. The final energies are on nine shifted meshes, of 1×1×14 in PBEsol, r²SCAN and RPBE. Their mean stands for one with 3×3 points across the line, and twice as many along it as each has.", "search": "Classical potentials, fitted to other crystals of this sort or to this one, relaxed 120 starts from elasticity. DFT relaxed 2 of their lowest results. Only neutral cells of this period were tried.", "definition": "Energies are for each Å of one dislocation, as the mean of the two. The excess is over the same atoms in the perfect crystal, and depends on this cell. The core's energy is that less the array's anisotropic elastic energy, such that a lone dipole of width d along x has 2 E_core + 2 K ln(d/b). So it depends on the choice of b as the core's radius. The excess volume is the cell's over the crystal's for the same atoms, at the crystal's length along the line. It includes the change that would cancel the final meshes' mean normal stresses across the line, by linear elasticity.", "known_errors": "Three cores were compared with electron micrographs, within a check that failed on semiconductors. r²SCAN makes Al's Lomer core compact, as seen. In PBEsol, Ti's prismatic edge is 7% too narrow, and the partials of Al's 60° dislocation are 24% too far apart (18–36% by other fits, with 30% allowed). Energies, bond lengths and all other cores, including every bcc one, are unchecked. In 24 cores of bcc metals, a cell with about a third fewer atoms changed the core's energy by 0.02 eV/Å (4%) on average. Those tests of size had coarser k-meshes. The structure and its widths are from the relaxation's coarse mesh. In 58 tests of r²SCAN, PBEsol and RPBE on small cells, these settings gave forces within 0.5% of those at 600 eV with the default cores.", "excess_energy_eV_per_ang": {"PBEsol": 1.544, "r²SCAN": 1.625, "RPBE": 1.462}, "agreement": "They span 0.163 eV/Å, or 11% of their mean size.", "in_PBEsol": {"core_energy_eV_per_ang": 0.569, "elastic_energy_eV_per_ang": 0.976, "prefactor_K_eV_per_ang": 0.6, "excess_volume_ang3_per_ang": 2.1, "crystal": {"lattice_ang": {"a": 3.155}, "stiffness_GPa": {"C11": 545, "C12": 210, "C44": 151}}}, "structure_in_PBEsol": {"about": "z is along the line, and y normal to {110}. The atoms nearest to a core are given as element, x, y and z in Å from its middle, and Löwdin charge in e (less the cell's mean).", "cell_ang": [[27.09, -24.57, 1.32], [27.09, 24.57, -1.32], [0.0, 0.0, 2.73]], "one of the two cores": {"atoms_unlike_the_crystal's_by_common_neighbour_analysis_in_2.73_ang_of_line": {"other": 3}, "least_and_greatest_Voronoi_volume_percent_over_the_crystal's": [0.1, 3.4], "atoms": ["W 1.15 -0.82 0.22 -0.02", "W -0.18 1.46 2.06 -0.03", "W -1.49 -0.82 1.14 -0.02", "W 2.46 1.46 2.51 -0.01", "W -0.18 -3.10 0.67 -0.01", "W -2.81 1.45 1.61 -0.01", "W 3.73 -0.82 1.29 0.01", "W 1.13 3.70 1.00 0.01", "W 2.43 -3.06 1.89 0.01", "W -1.47 3.70 0.40 0.01", "W -2.78 -3.06 2.19 0.01", "W -4.08 -0.82 0.08 0.01"]}}, "run_times": ["PBEsol relaxations of a clean dipole's atoms and cell, in the DFT code, 2 runs (231 atoms): 2,062 to 2,330 s each on 16 vCPUs (AMD EPYC).", "PBEsol single point of a clean dipole, with a search for lower electronic states, in the DFT code, 9 runs (231 atoms): 43 to 45 s each on one H100.", "r²SCAN single point of a clean dipole, with a search for lower electronic states, in the DFT code, 9 runs (231 atoms): 71 to 75 s each on one H100.", "RPBE single point of a clean dipole, with a search for lower electronic states, in the DFT code, 9 runs (231 atoms): 43 to 56 s each on one H100."]}